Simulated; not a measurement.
{"series": "Be in the voids of amorphous W–N", "what_changes": "the share of N", "about": "These values are gathered from the members' own records, and the series may have further members that aren't given here. A pair of members is compared in the methods that have both. The methods disagree on it if two put it in opposite orders, each by more than any stated margin, and it's otherwise too close to tell if one is within that margin. Signs are counted likewise. A percentage is null where the mean size is within the margin. Agreement between methods doesn't show that they're right.", "quantities": [{"quantity": "the mean solution energy of an extra atom that was put into a void, against its element, in eV", "methods_and_checks": ["Plane-wave PAW DFT, on paths that a learned potential proposed, in cells of 100 to 120 atoms that learned potentials quenched. The other methods are single points on them, and PBEsol's and RPBE's are scaled to their own volumes. This missed its check. It rests on three loose measurements of Cu's activation energy, with a mark of 25% on average. The last probably includes the energy of solution, and our mean top over the element is 58% under it. We found no value that we could use for amorphous Ta–N, Ta–Si–N, Ti–Si–N, W–N or a carbide. In 32 scored cases in metallic glasses the same barrier was on average 53% off, and too low in all. So these single hops' barriers and rates shouldn't be taken for those of long-range diffusion. No solution energy was checked. Sites differ, so in nitrides and carbides a case's mean solution energy has a standard error of about 0.24 eV (34% of its typical size), and its mean barrier one of 0.23 eV (18%). In other hosts those are 0.16 eV (26%) and 0.18 eV (16%)."], "members": [{"member": "amorphous W₄N", "note": "Its record has doubts on 1 of 6 places.", "PBEsol": -0.53, "RPBE": -0.38}, {"member": "amorphous W₂N", "note": "Its record has doubts on 2 of 6 places.", "r²SCAN": -0.42, "PBEsol": -0.57, "RPBE": -0.3}, {"member": "amorphous WN", "note": "Its record has doubts on 1 of 6 places.", "r²SCAN": -0.79, "PBEsol": -0.92, "RPBE": -0.57}]}, {"quantity": "the mean barrier of the lowest single hop that was found from where it came to rest, in eV", "methods_and_checks": ["Plane-wave PAW DFT, on paths that a learned potential proposed, in cells of 100 to 120 atoms that learned potentials quenched. The other methods are single points on them, and PBEsol's and RPBE's are scaled to their own volumes. This missed its check. It rests on three loose measurements of Cu's activation energy, with a mark of 25% on average. The last probably includes the energy of solution, and our mean top over the element is 58% under it. We found no value that we could use for amorphous Ta–N, Ta–Si–N, Ti–Si–N, W–N or a carbide. In 32 scored cases in metallic glasses the same barrier was on average 53% off, and too low in all. So these single hops' barriers and rates shouldn't be taken for those of long-range diffusion. No solution energy was checked. Sites differ, so in nitrides and carbides a case's mean solution energy has a standard error of about 0.24 eV (34% of its typical size), and its mean barrier one of 0.23 eV (18%). In other hosts those are 0.16 eV (26%) and 0.18 eV (16%)."], "members": [{"member": "amorphous W₄N", "note": "Its record has doubts on 1 of 6 places.", "r²SCAN": 1.29, "PBEsol": 1.22, "RPBE": 1.15}, {"member": "amorphous W₂N", "note": "Its record has doubts on 2 of 6 places.", "r²SCAN": 0.91, "PBEsol": 0.92, "RPBE": 0.78}, {"member": "amorphous WN", "note": "Its record has doubts on 1 of 6 places.", "r²SCAN": 0.91, "PBEsol": 0.82, "RPBE": 0.81}], "agreement": {"margin": 0.05, "all methods": {"on_each_member's_sign": {"agree": 3, "disagree": 0}, "on_each_pair's_order": {"agree": 2, "disagree": 0, "too_close_to_tell": 1}}, "PBEsol against r²SCAN": {"on_each_member's_sign": {"agree": 3, "disagree": 0}, "on_each_pair's_order": {"agree": 2, "disagree": 0, "too_close_to_tell": 1}, "mean_difference": -0.05, "mean_absolute_difference_as_percent_of_the_mean_size": 5.5, "mean_absolute_difference_in_changes_between_members_as_percent_of_their_mean_size": 26.3}, "RPBE against r²SCAN": {"on_each_member's_sign": {"agree": 3, "disagree": 0}, "on_each_pair's_order": {"agree": 2, "disagree": 0, "too_close_to_tell": 1}, "mean_difference": -0.123, "mean_absolute_difference_as_percent_of_the_mean_size": 11.9, "mean_absolute_difference_in_changes_between_members_as_percent_of_their_mean_size": 10.5}}}, {"quantity": "the mean energy at that hop's top, against the guest's element, in eV", "methods_and_checks": ["Plane-wave PAW DFT, on paths that a learned potential proposed, in cells of 100 to 120 atoms that learned potentials quenched. The other methods are single points on them, and PBEsol's and RPBE's are scaled to their own volumes. This missed its check. It rests on three loose measurements of Cu's activation energy, with a mark of 25% on average. The last probably includes the energy of solution, and our mean top over the element is 58% under it. We found no value that we could use for amorphous Ta–N, Ta–Si–N, Ti–Si–N, W–N or a carbide. In 32 scored cases in metallic glasses the same barrier was on average 53% off, and too low in all. So these single hops' barriers and rates shouldn't be taken for those of long-range diffusion. No solution energy was checked. Sites differ, so in nitrides and carbides a case's mean solution energy has a standard error of about 0.24 eV (34% of its typical size), and its mean barrier one of 0.23 eV (18%). In other hosts those are 0.16 eV (26%) and 0.18 eV (16%)."], "members": [{"member": "amorphous W₄N", "note": "Its record has doubts on 1 of 6 places.", "r²SCAN": 0.84, "PBEsol": 0.69, "RPBE": 0.77}, {"member": "amorphous W₂N", "note": "Its record has doubts on 2 of 6 places.", "r²SCAN": 0.49, "PBEsol": 0.35, "RPBE": 0.48}, {"member": "amorphous WN", "note": "Its record has doubts on 1 of 6 places.", "r²SCAN": 0.12, "PBEsol": -0.1, "RPBE": 0.24}], "agreement": {"margin": 0.05, "all methods": {"on_each_member's_sign": {"agree": 2, "disagree": 1}, "on_each_pair's_order": {"agree": 3, "disagree": 0}}, "PBEsol against r²SCAN": {"on_each_member's_sign": {"agree": 2, "disagree": 1}, "on_each_pair's_order": {"agree": 3, "disagree": 0}, "mean_difference": -0.17, "mean_absolute_difference_as_percent_of_the_mean_size": 35.2, "mean_absolute_difference_in_changes_between_members_as_percent_of_their_mean_size": 11.1}, "RPBE against r²SCAN": {"on_each_member's_sign": {"agree": 3, "disagree": 0}, "on_each_pair's_order": {"agree": 3, "disagree": 0}, "mean_difference": 0.0133, "mean_absolute_difference_as_percent_of_the_mean_size": 13.8, "mean_absolute_difference_in_changes_between_members_as_percent_of_their_mean_size": 26.4}}}]}